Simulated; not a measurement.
{"formula": "Ca2RhCuIn", "space_group": "Imm2", "property": "surface energy and work function", "of": {"face": "(1 1 0)", "terminations": ["In, with Ca at 0.79 Å beneath it as cut", "Ca, with RhCu at 1.18 Å beneath it as cut"]}, "method": {"name": "r²SCAN on a slab", "program": "dft", "known_error": "In our r²SCAN tests, work functions were 0.2 eV too low on average and up to 0.7 (37 faces of 16 crystals), and five elements' mean surface energies within 21% of measurement; compounds' are untested."}, "notes": ["The surface stress is rough: in our test on one face of a metal, it went from 0.8 to 1.9 N/m with the mesh and the thickness.", "The cut breaks 14.2 Ca–In (3.31 to 3.45 Å), 10.7 Ca–Ca (3.55 to 3.69 Å), 7.1 Ca–Cu (3.11 Å), 7.1 Ca–Rh (3.09 Å), 3.6 Cu–In (2.69 Å) and 3.6 Rh–In (2.68 Å) bonds per nm², for the two new faces together.", "The slab's two sides differ, so its energy and stress are their means, and any pair of numbers is in the order of the terminations.", "The slab is bare and stoichiometric. A learned potential (PET-OMat) chose its cut and starting positions, from which r²SCAN relaxed it, with its middle held. A reconstruction may have been missed, and no other thickness was tried."], "values": {"mean_surface_energy_J_per_m2": 1.05, "work_function_eV": [3.59, 2.49], "mean_tensile_surface_stress_averaged_over_directions_N_per_m": 1.1, "outer_atoms_move_out_from_slab_middle_A": [{"In": -0.12}, {"Ca": -0.12}]}, "structure": {"cell": {"a": 4.376, "b": 8.879, "c": 5.675}, "sites": [["Ca", "4d", 0, 0.3, 0], ["Rh", "2a", 0, 0, 0.2782], ["Cu", "2a", 0, 0, 0.7299], ["In", "2b", 0, 0.5, 0.5069]], "relaxed_in": "r²SCAN", "starting_structure": "a calculated one from the Open Quantum Materials Database", "slab": {"atoms": 20, "thickness_A": 15.7, "surface_cell": {"a": 5.67, "b": 5.71, "gamma": 119.8}}}, "ground_state": {"method": "r²SCAN", "program": "dft", "energy_above_hull_meV_per_atom": 16, "magnetic_order": "none"}, "notes_on_the_results": {"notes": ["Another cut of this face gives 1.02 J/m²."]}, "run_times": {"this_property": ["The learned potential PET-OMat, first guess at the structure, which DFT may not use (5 atoms): 7 s on 4 vCPUs (Intel Xeon).", "The learned potential PET-OMat, screening and relaxations of candidate slabs, 3 runs (at most 112 atoms): from 27 s (1 face) to 1.9 min (13 faces) on 16 vCPUs (Intel Xeon), summing to 3.0 min.", "r²SCAN relaxation in a fixed cell, 5 runs (cell with vacuum): from 53 s (40 atoms, 28 k-points, 4 steps) to 1.9 min (15 atoms, 81 k-points, 5 steps) on 16 vCPUs, summing to 5.6 min.", "r²SCAN single point, 7 runs: from 26 s (20 atoms, 130 k-points, cell with vacuum) to 95 s (40 atoms, 60 k-points, cell with vacuum) on 16 vCPUs, summing to 6.7 min.", "r²SCAN single point, 2 runs (5 atoms): 62 s (1,700 k-points) and 2.8 min (1,950 k-points) on 4 vCPUs (Intel Xeon).", "Together these used 4.3 vCPU-hours.", "These runs were for 5 cuts of its faces together."]}}